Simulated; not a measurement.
{"formula": "Li2GeO3", "space_group": "Cmc2_1", "property": "point defect", "of": {"defect": "Ge on Li's site"}, "method": {"name": "HSE06 supercell at one k-point, with the atoms held where r²SCAN left them after a search in PBEsol, and corrected for its size", "program": "VASP 6.6.1, with our DFT code for the band gap and the permittivities, and pydefect 0.10.1 for the correction"}, "notes": ["Charges from +3 to +1 were calculated, in a supercell of 72 atoms whose images lie 9.6 Å apart. There, at one mean-value k-point, away from Γ, VASP relaxed eleven defect structures with PBEsol, and then, with r²SCAN, the best at each charge that the defect held. A relaxation stops, often at its first step in the second functional, once it is predicted to gain under 4 meV more in the first or 8 meV in the second, and that gain is counted. One that runs out of steps may have up to 50 meV left. The size correction (after Kumagai and Oba) uses a static permittivity of 5.8 to 7.5 by axis.", "Only the nearest neighbours are listed, so longer bonds may be left out.", "The remaining notes are on the crystal's structure and ground state.", "The gap in r²SCAN is typically 20 to 30% too narrow, by our tests."], "caution": "Some of these results are doubtful; see the notes after them.", "values": {"host_band_gap_eV": 5.67, "stable_charges": null, "transition_levels": [{"charges": "+3/+1", "above_valence_band_eV": 2.43, "below_conduction_band_eV": 3.24}, {"charges": "+1/0", "above_valence_band_eV": null, "below_conduction_band_eV": null}]}, "structure": {"cell": {"a": 9.583, "b": 5.449, "c": 4.852}, "sites": [["Li", "8b", 0.1755, 0.158, 0], ["Ge", "4a", 0, 0.3209, 0.4912], ["O", "4a", 0, 0.3655, 0.8621], ["O", "8b", 0.1532, 0.1813, 0.3974]], "relaxed_in": "r²SCAN", "starting_structure": "a measured one from the Crystallography Open Database"}, "ground_state": {"method": "r²SCAN", "program": "our DFT code", "energy_above_hull_meV_per_atom": 5, "magnetic_order": "none"}, "notes_on_the_results": {"notes": ["VASP then ran HSE06 on three of the defect's structures and on the perfect cell, with the atoms held. Those are the states that were stable in r²SCAN or might become so, and the hybrid hasn't tested any other charge. The valence-band top is the perfect cell's highest level, moved by r²SCAN's step from its k-point to the true top, and the gap of 5.7 eV is HSE06's by our DFT code.", "The study in r²SCAN has these doubts. No charge more negative than +1 was calculated. The defect may rearrange again to take more carriers, so which of those are stable isn't known. The hybrid ran only on its structures, so a level beside a charge of 0 isn't settled here either.", "As the Fermi level rises through the gap, the defect's charge seems to go from +3 to +1, then 0. (+3/+1) lies 2.43 eV above the valence-band top and 3.24 eV below the conduction-band bottom. It takes more than one electron at once (negative U), and there the charge +2 lies 0.28 eV higher. (+1/0) isn't settled: at a charge of 0, its electron might trap itself in so polar a crystal, and no distortion that would trap it was calculated. It isn't known whether the defect can turn negative.", "Counting from the valence-band top, the study from r²SCAN's energies, in the same gap, has (+3/+1) at 2.38 eV; (+1/0) not settled. Not all of that study's levels are settled.", "At a charge of +3, it has 5 O at 1.79 to 2.00 Å, where Li had 4 O at 1.93 to 2.13 Å, and lies 0.3 Å off the site. At a charge of +1, it has 3 O at 1.92 to 2.04 Å, where Li had 4 O at 1.93 to 2.13 Å (of which 1 O is now 2.67 Å away), and one O atom has moved 0.7 Å away from the defect's site.", "HSE06 often makes so wide a gap too narrow, by a few tenths of an eV or, in the widest, by over 2 eV, so levels may lie further from one edge or both than is given, and one just inside the true gap may be missed.", "The remaining notes are on the crystal's structure and ground state.", "The crystal lies 5 meV per atom above another structure of this formula, one built by analogy with a form of Li₂SnO₃, in space group C2/c."], "on_the_method": {"known_error": "This sort of defect wasn't checked systematically, but donors' levels deeper than 0.1 eV were 0.3 eV from measured ones on average, and anion vacancies' 0.5 eV."}}, "run_times": {"this_property": ["Our DFT code, r²SCAN single point (12 atoms, 96 k-points): 5 s on 4 vCPUs (Intel Xeon 6975P-C).", "Our DFT code, HSE06 single point with band energies (12 atoms, 48 k-points, bands at 3 k-points): 31 s on 16 vCPUs (AMD EPYC).", "Our DFT code, r²SCAN single point with band energies (12 atoms, 162 k-points, bands at 4 k-points): 13 s on 4 vCPUs (AMD EPYC).", "Our DFT code, r²SCAN DFPT Γ-point phonons, permittivity and Born charges with their ground state (12 atoms, 96 k-points, further k-points of its own for the field's response): 35 s on 4 vCPUs (AMD EPYC 9R45).", "pydefect, finite-size charge corrections, 17 runs: 2 to 4 s each on 4 vCPUs, summing to 45 s.", "Its runs, timed or not, include those on the perfect crystal, and the semilocal search for the defect's structures."]}}